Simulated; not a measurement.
{"formula": "SrLa2", "space_group": "P-3m1", "property": "relaxed structure and formation energy", "method": {"name": "r²SCAN", "program": "dft", "known_error": "On alloys and other crystals with few anions or none in our tests, it missed measured formation enthalpies by 0.05 eV per atom and volumes by 1.5% on average. Its competing phases and elements may have used any of our builds. Put on one zero, their energies agreed within 0.13 meV per atom in nine of ten, but about one magnetic run in fifty ended in another state."}, "notes": ["A learned potential took the relaxation's first steps, and DFT finished it. No distortion of lower symmetry was looked for, except any that an order of spins or orbitals brings, so the crystal may be unstable against one.", "The hull is built from a list of measured and predicted phases of these elements, in the same method. Most of those were relaxed by a learned potential and then loosely by DFT, which in a few left the potential's cell as it was.", "The states at the Fermi level are averaged over about 0.1 eV.", "r²SCAN can give a metal moments that are too large, or that the real one lacks, and can choose the wrong order."], "structure": {"cell": {"a": 3.934, "c": 9.934}, "sites": [["Sr", "1a", 0, 0, 0], ["La", "2d", "1/3", "2/3", 0.3524]], "relaxed_in": "r²SCAN", "before_relaxation": {"source": "a calculated one from the Alexandria database", "space_group": "P-3m1", "cell": {"a": 3.875, "c": 9.655}, "sites": [["Sr", "1a", 0, 0, 0], ["La", "2d", "1/3", "2/3", 0.3517]]}}, "values": {"formation_energy_eV_per_atom": 0.068, "energy_above_hull_meV_per_atom": 68, "cohesive_energy_eV_per_atom": 3.15, "band_gap_eV": 0.0, "states_at_fermi_level_per_eV_per_atom": 0.87, "unenhanced_sommerfeld_coefficient_mJ_per_K2_per_mol_of_atoms": 2.06, "density_g_per_cm3": 4.56, "volume_Å3_per_atom": 44.37, "magnetic_order": "antiferromagnetic", "kind_of_order_is_decided_in_this_method": true, "net_moment_μB_per_formula_unit": 0.0, "dimensions_of_bonding": 3, "is_polar": false, "nearest_neighbours_Å": {"La–La": 3.71, "Sr–Sr": 3.93}, "neighbours": {"Sr": "6 Sr at 3.93 Å and 6 La at 4.17 Å [cuboctahedron]", "La": "9 La (3 at 3.71 and 6 at 3.93 Å) and 3 Sr at 4.17 Å [cuboctahedron]"}, "lowest_mixture_of_other_formulas": [{"formula": "La", "share_of_atoms": 0.667}, {"formula": "Sr", "share_of_atoms": 0.333}], "energy_above_that_mixture_meV_per_atom": 68}, "notes_on_the_results": {"notes": ["The formation energy is relative to fcc Sr (ferromagnetic in r²SCAN, unlike the real metal; the moments lower that metal by about 8 meV per Sr atom) and double hcp La.", "Another structure of this formula, one built by analogy in space group C2/m, lies 19 meV per atom above the crystal."]}, "run_times": {"relaxation_and_ground_state": ["The learned potential PET-MAD, first guess at the structure, which DFT may not use (3 atoms): 10 s on 4 vCPUs (AMD EPYC).", "r²SCAN single point, 8 runs: from 5 s (3 atoms, 243 k-points, light settings) to 30 s (6 atoms, 162 k-points, spin-polarised, light settings) on 4 vCPUs (Intel Xeon), summing to 2.1 min.", "r²SCAN single point, 2 runs (6 atoms, 200 k-points, spin-polarised, light settings): 7 to 38 s each on 16 vCPUs.", "r²SCAN relaxation (3 atoms, 400 k-points, 6 steps): 16 s on 4 vCPUs (Intel Xeon).", "r²SCAN relaxation, 3 runs: from 18 s (3 atoms, 2,023 k-points, 4 steps) to 42 s (6 atoms, 441 k-points, spin-polarised, 4 steps) on 16 vCPUs (Intel Xeon), summing to 91 s.", "r²SCAN single point with band energies (6 atoms, 441 k-points, bands at 115 k-points, spin-polarised): 24 s on 16 vCPUs (Intel Xeon).", "Together these used 53 vCPU-minutes."]}}